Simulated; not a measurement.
{"series": "Si in place of Ga at the dislocations of GaSb", "what_changes": "the dislocation", "about": "These values are gathered from the members' own records, and the series may have further members that aren't given here. A pair of members is compared in the methods that have both. The methods disagree on it if two put it in opposite orders, each by more than any stated margin, and it's otherwise too close to tell if one is within that margin. Signs are counted likewise. A percentage is null where the mean size is within the margin. Agreement between methods doesn't show that they're right.", "quantities": [{"quantity": "the binding energy at the best place found, with the Fermi level at mid-gap unless a note says otherwise, in eV (positive for attraction)", "methods_and_checks": ["Plane-wave PAW DFT, on periodic arrays of dislocations 1 to 4 nm apart. r²SCAN relaxed the structures, and the other methods are single points. This kind of calculation missed its small check against measurements. In Si, r²SCAN binds neutral O 44% and neutral B 90% more strongly than measured, and neutral Au 53% more weakly, though measurements average over sites. A weaker check of sites, mostly against images of nitride alloys, passed with 9 of 10: in eight cases in GaN, AlN and diamond (four from one experiment) r²SCAN puts the solute on the observed side of the core, as its size alone would, and in GaN it picks the dislocation that gathers more Al, but not the one that gathers more Mg. Binding energies in other hosts, and the charge levels, are unchecked."], "members": [{"member": "90° Shockley partial (Ga core; double period)", "note": "Its charge is +1 at the core and +1 in the perfect crystal. Its record lists doubts.", "r²SCAN": 0.55, "HSE06": 0.58, "dielectric-dependent r²SCAN hybrid": 0.57}, {"member": "90° Shockley partial (Sb core; double period)", "note": "Its charge is −1 at the core and +1 in the perfect crystal. In r²SCAN the clean cell would itself take up charge at that Fermi level, so the neutral line isn't the true reference there. Its record lists other doubts."}, {"member": "30° Shockley partial (Ga core)", "note": "Its charge is +1 at the core and +1 in the perfect crystal. Its record lists doubts.", "r²SCAN": 0.52, "HSE06": 0.55, "dielectric-dependent r²SCAN hybrid": 0.54}, {"member": "30° Shockley partial (Sb core)", "note": "Its charge is +1 at the core and +1 in the perfect crystal. Its record lists doubts.", "r²SCAN": 0.05, "HSE06": 0.06, "dielectric-dependent r²SCAN hybrid": 0.05}]}]}